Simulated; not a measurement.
{"formula": "Ag2HgSiTe3Se", "space_group": "Cm", "property": "lattice thermal conductivity", "of": {"temperature_K": 300}, "method": {"name": "the phonons' Boltzmann equation with three-phonon, four-phonon and isotope scattering, and wave-like tunnelling between branches, on forces from r²SCAN+rVV10", "program": "The DFT code, phono3py 4.13 and FourPhonon 1.3, with our own scripts for the force constants", "known_error": "In our tests near 300 K, some in PBEsol, crystals that were too anharmonic for this method or had imaginary modes came out at 0.3 to 4 times the measured value."}, "notes": ["Te and Se are ordered here on sites with like surroundings, over which a real sample may mix them at random. The conductivity is the ordered model's. Scattering by disorder is left out, so the disordered alloy's may be several times lower, above all where it mixes unlike masses.", "An element's sites are numbered in the order in which the structure lists them.", "Wavevectors q are in the reciprocal axes of the conventional cell.", "The values leave out spin–orbit coupling.", "The remaining notes are on the crystal's structure and ground state.", "r²SCAN+rVV10 puts Cu's and Ag's filled d levels too high, so such a compound's gap is typically 0.6 to 1.1 eV too narrow, and can close."], "caution": "Some of these results are doubtful; see the notes after them.", "values": {"conductivity_W_per_m_K": null}, "structure": {"cell": {"a": 8.889, "b": 8.701, "c": 7.447, "beta": 125.55}, "sites": [["Ag", "4b", 0, 0.2259, 0], ["Hg", "2a", 0.4059, 0, 0.4877], ["Si", "2a", 0.9628, 0, 0.532], ["Te", "2a", 0.3158, 0, 0.7897], ["Te", "4b", 0.3719, 0.2748, 0.27], ["Se", "2a", 0.8376, 0, 0.7218]], "relaxed_in": "r²SCAN+rVV10", "starting_structure": "a calculated one from the Open Quantum Materials Database"}, "ground_state": {"method": "r²SCAN+rVV10", "program": "dft", "energy_above_hull_meV_per_atom": 45, "magnetic_order": "none"}, "notes_on_the_results": {"notes": ["The conductivity isn't settled, since at 300 K the calculated widths of its phonons are on average 9.3% of their frequencies, and we trust this perturbation theory only up to 8%. Without four-phonon scattering, whose calculated rates are unsure once they are so high, the mean width would be 5.8%. The fitted force constants give no imaginary phonon.", "The solution itself came to 0.29 W/(m K), as a mean over directions. That and the figures below may be far off, and count as no values. In our tests, crystals that were too anharmonic mostly came out at 0.4 to 0.9 times their measured conductivities, but CuI at 4 times. The force constants were fitted to the forces in 178 randomly displaced supercells, with Born charges found by perturbation theory with r²SCAN.", "By direction, the solution came to 0.26 W/(m K) along a, 0.31 along b and 0.30 along c, and its principal values are 0.26, 0.30 and 0.31. The lowest lies 8° from the normal to b and c.", "The heat capacity is 1.35 MJ/(m³ K). In displacements as large as classical thermal motion's, the cubic forces are 24% of the harmonic ones. The strongest bonds set that figure, which says little of a loosely held atom. Over all the modes, most of which carry little heat, the phonons' widths are on average 9.3% of their frequencies, and would be 5.8% without four-phonon scattering. Four-phonon collisions make 41% of the scattering of those that carry the heat.", "Half of the heat is carried by phonons below 18 cm⁻¹, and nine tenths below 89, in a spectrum that reaches 424 and whose widest gap runs from 175 to 315. Half is carried by free paths of over 6.0 nm, in modes that hold 0.57% of the heat capacity. Half is carried by phonons that are faster than 1.0 km/s, and half by those that live longer than 5.7 ps. These medians follow whichever modes still carry the heat, so more scattering can raise them.", "By frequency, in steps of 20 cm⁻¹ from zero, the shares of the heat are 58, 20, 9, 3, 2, 1, 1 and 1%, with 5% above 160. By branch, counted from the lowest at each wavevector, the first 6 carry 26, 30, 6, 11, 3 and 4%, and the other 18 together 20%.", "These are the 8 modes with the largest shares of the heat on this mesh of 1,458 wavevectors, each with its number of equivalent wavevectors, its frequency, speed and lifetime, and their joint share: branch 2 at q = (0, 0, 1/9), ×2, 10 cm⁻¹, 1.6 km/s, 41 ps, 3.0%; branch 2 at q = (0, 1/9, 1/9), ×4, 11 cm⁻¹, 1.5 km/s, 28 ps, 2.7%; branch 4 at q = (1/9, 0, −1/9), ×2, 17 cm⁻¹, 2.9 km/s, 11 ps, 2.6%; branch 1 at q = (1/9, 0, 0), ×2, 5 cm⁻¹, 1.4 km/s, 42 ps, 2.4%; branch 2 at q = (1/9, 0, −1/9), ×2, 7 cm⁻¹, 1.4 km/s, 43 ps, 2.4%; branch 2 at q = (1/9, 1/9, −1/9), ×4, 11 cm⁻¹, 1.6 km/s, 19 ps, 2.2%; branch 1 at q = (1/9, 1/9, −1/9), ×4, 8 cm⁻¹, 1.4 km/s, 23 ps, 2.1%; branch 1 at q = (0, 1/9, 0), ×2, 4 cm⁻¹, 0.99 km/s, 89 ps, 2.0%. The modes nearest Γ also stand for the longer waves that the mesh misses, so their shares, and those of the lowest frequencies, depend on the mesh. The four-phonon rates are sampled at random, so the lifetime and share of a mode that is scattered mostly that way can be far off.", "It would be 60% higher without four-phonon scattering, 2% higher with one isotope of each element, and the same by relaxation times, which treat every collision as resisting the flow. Tunnelling between modes gives 41% of it, or 0.12 W/(m K), which is left out of the shares of the heat above. Our own correction for the longest sound waves, which phono3py's mesh samples poorly, gives 8% of the conductivity. In grains of 100 nm, whose walls scatter every phonon, it is 0.26 W/(m K), or 90% as much. Of the heat in those grains, tunnelling aside, half is carried below 20 cm⁻¹ and nine tenths below 100, and the lowest three branches carry 57%. With the bulk crystal's tunnelling, the conductivity within such a grain is 0.24 W/(m K) along a, 0.29 along b and 0.26 along c. Tunnelling isn't calculated again for the mean values without four-phonon scattering, with one isotope of each element and in grains, but is held at 0.12 W/(m K).", "By the fitted force constants, the lowest optical mode at Γ is 16 cm⁻¹, moving the atoms mostly along b, with 39% of its kinetic energy on Ag, 31% on Hg and 27% on Te (16% on Te2 and 11% on Te1); and the lowest mode of the waves that double the cell, at q = (0, 0, 1/2), is 14 cm⁻¹, with 66% of its kinetic energy on Ag and 33% on Te (17% on Te1 and 16% on Te2). Under 40 cm⁻¹ the fit can be off by tens of cm⁻¹, and can hide a weak instability.", "At 300 K its phonons are strongly damped. Heat then also shifts their frequencies, which is left out, and can change the value by a third or more.", "A separate calculation of its harmonic spectrum, by frozen waves, found no imaginary mode at its own wavevectors.", "The remaining notes are on the crystal's structure and ground state.", "The crystal's relaxation moved far from the starting structure."]}, "run_times": {"this_property": ["Drawing of randomly displaced supercells: 1 s on 4 vCPUs (Intel Xeon).", "r²SCAN+rVV10 single point, 160 runs: from 11 s (24 atoms, 12 k-points) to 31 s (40 atoms, 6 k-points) on 16 vCPUs (AMD EPYC), summing to 47 min.", "r²SCAN+rVV10 single point, 22 runs (24 atoms, 9 k-points): 23 to 33 s each on 4 vCPUs (AMD EPYC), summing to 10 min.", "r²SCAN DFPT permittivity and Born charges with their ground state (8 atoms, 180 k-points, further k-points of its own for the field's response): 7.1 min on 4 vCPUs (Intel Xeon 6975P-C).", "phono3py and FourPhonon, phonon Boltzmann transport with three-phonon scattering and randomly sampled four-phonon processes, after a fit of force constants to given forces (8 atoms, 1,458 three-phonon q-points): 6.0 min on 16 vCPUs (AMD EPYC).", "Together these used 15 vCPU-hours."]}}